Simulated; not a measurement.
{"series": "Displacing an atom A, bonded to 4 A, in crystals A of the diamond structure, with the kick's direction fixed (random direction 6, along [−0.04 −0.73 1], 35° from pointing at a bonded neighbour)", "what_changes": "the crystal", "about": "These values are gathered from the members' own records, and the series may have further members that aren't given here. A pair of members is compared in the methods that have both. The methods disagree on it if two put it in opposite orders, each by more than any stated margin, and it's otherwise too close to tell if one is within that margin. Signs are counted likewise. A percentage is null where the mean size is within the margin. Agreement between methods doesn't show that they're right.", "quantities": [{"quantity": "the threshold displacement energy for any lasting damage, in eV", "methods_and_checks": [{"for": ["C in C", "Ge in Ge"], "about": "Molecular dynamics in r²SCAN, in VASP, from rest, in cells of about 140 to 200 atoms. The damage may be among any of the crystal's elements, and not only the struck one. In tetrahedral semiconductors this method passed its check against measurements. It sets r²SCAN's least threshold for a vacancy and an interstitial, over 10 to 16 directions, against one study's least threshold for each atom, as measured by irradiation with electrons: Si in Si, 10.4 against 12.9 eV (−19%, Loferski and Rappaport, Phys. Rev. 111, 432 (1958)); Ge in Ge, 9.52 against 14.5 eV (−34%, Loferski and Rappaport, Phys. Rev. 111, 432 (1958)); C in diamond, 31.1 against 35 eV (−11%, Phys. Rev. B 14, 3690 (1976)); C in SiC (3C), 18 against 21 eV (−14%, Limoge, C. R. Physique 9, 370 (2008)); As in GaAs, 10.4 against 10 eV (+4%, Barry et al., IEEE Trans. Nucl. Sci. 37, 1726 (1990)); P in InP, 10.4 against 8 eV (+30%, Massarani and Bourgoin, Phys. Rev. B 34, 2470 (1986)); Ga in GaN, 23.7 against 19 eV (+25%, IEEE Trans. Nucl. Sci. (2002)). The median error is 19%, against a pass mark of 25%. Of the 13 pairs whose measured values differ by a factor of 1.5 or more, 11 are in the right order, against a mark of 80%, and the error in their log ratios is 32% of those ratios' size, against a mark of 50%. Our rule for an empty site was changed after InP's first results had been seen. That is 7 of the 14 atoms that were planned, and the rest were left out for their cost and their little use in chips. Indium in InP wasn't among them, as its two measurements disagree (3 to 4 eV, and 6.7), but our 10.4 eV is at least 55% over both, and with 6.7 the pairs' order would just miss its mark. Our damage may be among any element and has to last only a picosecond or less, whereas a measurement is put down to one element, and sees only defects that last far longer."}, {"for": ["Si in Si"], "about": "Molecular dynamics in r²SCAN, in VASP, from rest, in cells of about 140 to 200 atoms. The damage may be among any of the crystal's elements, and not only the struck one. In this crystal it's read from the last, warm frame, with no relaxation, so the thresholds may be too low. In tetrahedral semiconductors this method passed its check against measurements. It sets r²SCAN's least threshold for a vacancy and an interstitial, over 10 to 16 directions, against one study's least threshold for each atom, as measured by irradiation with electrons: Si in Si, 10.4 against 12.9 eV (−19%, Loferski and Rappaport, Phys. Rev. 111, 432 (1958)); Ge in Ge, 9.52 against 14.5 eV (−34%, Loferski and Rappaport, Phys. Rev. 111, 432 (1958)); C in diamond, 31.1 against 35 eV (−11%, Phys. Rev. B 14, 3690 (1976)); C in SiC (3C), 18 against 21 eV (−14%, Limoge, C. R. Physique 9, 370 (2008)); As in GaAs, 10.4 against 10 eV (+4%, Barry et al., IEEE Trans. Nucl. Sci. 37, 1726 (1990)); P in InP, 10.4 against 8 eV (+30%, Massarani and Bourgoin, Phys. Rev. B 34, 2470 (1986)); Ga in GaN, 23.7 against 19 eV (+25%, IEEE Trans. Nucl. Sci. (2002)). The median error is 19%, against a pass mark of 25%. Of the 13 pairs whose measured values differ by a factor of 1.5 or more, 11 are in the right order, against a mark of 80%, and the error in their log ratios is 32% of those ratios' size, against a mark of 50%. Our rule for an empty site was changed after InP's first results had been seen. That is 7 of the 14 atoms that were planned, and the rest were left out for their cost and their little use in chips. Indium in InP wasn't among them, as its two measurements disagree (3 to 4 eV, and 6.7), but our 10.4 eV is at least 55% over both, and with 6.7 the pairs' order would just miss its mark. Our damage may be among any element and has to last only a picosecond or less, whereas a measurement is put down to one element, and sees only defects that last far longer."}], "members": [{"member": "C in C", "r²SCAN": 26.0}, {"member": "Ge in Ge", "r²SCAN": 49.1}, {"member": "Si in Si", "r²SCAN": 26.0}]}, {"quantity": "the threshold displacement energy for a vacancy and an interstitial, in eV", "methods_and_checks": [{"for": ["C in C", "Ge in Ge"], "about": "Molecular dynamics in r²SCAN, in VASP, from rest, in cells of about 140 to 200 atoms. The damage may be among any of the crystal's elements, and not only the struck one. In tetrahedral semiconductors this method passed its check against measurements. It sets r²SCAN's least threshold for a vacancy and an interstitial, over 10 to 16 directions, against one study's least threshold for each atom, as measured by irradiation with electrons: Si in Si, 10.4 against 12.9 eV (−19%, Loferski and Rappaport, Phys. Rev. 111, 432 (1958)); Ge in Ge, 9.52 against 14.5 eV (−34%, Loferski and Rappaport, Phys. Rev. 111, 432 (1958)); C in diamond, 31.1 against 35 eV (−11%, Phys. Rev. B 14, 3690 (1976)); C in SiC (3C), 18 against 21 eV (−14%, Limoge, C. R. Physique 9, 370 (2008)); As in GaAs, 10.4 against 10 eV (+4%, Barry et al., IEEE Trans. Nucl. Sci. 37, 1726 (1990)); P in InP, 10.4 against 8 eV (+30%, Massarani and Bourgoin, Phys. Rev. B 34, 2470 (1986)); Ga in GaN, 23.7 against 19 eV (+25%, IEEE Trans. Nucl. Sci. (2002)). The median error is 19%, against a pass mark of 25%. Of the 13 pairs whose measured values differ by a factor of 1.5 or more, 11 are in the right order, against a mark of 80%, and the error in their log ratios is 32% of those ratios' size, against a mark of 50%. Our rule for an empty site was changed after InP's first results had been seen. That is 7 of the 14 atoms that were planned, and the rest were left out for their cost and their little use in chips. Indium in InP wasn't among them, as its two measurements disagree (3 to 4 eV, and 6.7), but our 10.4 eV is at least 55% over both, and with 6.7 the pairs' order would just miss its mark. Our damage may be among any element and has to last only a picosecond or less, whereas a measurement is put down to one element, and sees only defects that last far longer."}, {"for": ["Si in Si"], "about": "Molecular dynamics in r²SCAN, in VASP, from rest, in cells of about 140 to 200 atoms. The damage may be among any of the crystal's elements, and not only the struck one. In this crystal it's read from the last, warm frame, with no relaxation, so the thresholds may be too low. In tetrahedral semiconductors this method passed its check against measurements. It sets r²SCAN's least threshold for a vacancy and an interstitial, over 10 to 16 directions, against one study's least threshold for each atom, as measured by irradiation with electrons: Si in Si, 10.4 against 12.9 eV (−19%, Loferski and Rappaport, Phys. Rev. 111, 432 (1958)); Ge in Ge, 9.52 against 14.5 eV (−34%, Loferski and Rappaport, Phys. Rev. 111, 432 (1958)); C in diamond, 31.1 against 35 eV (−11%, Phys. Rev. B 14, 3690 (1976)); C in SiC (3C), 18 against 21 eV (−14%, Limoge, C. R. Physique 9, 370 (2008)); As in GaAs, 10.4 against 10 eV (+4%, Barry et al., IEEE Trans. Nucl. Sci. 37, 1726 (1990)); P in InP, 10.4 against 8 eV (+30%, Massarani and Bourgoin, Phys. Rev. B 34, 2470 (1986)); Ga in GaN, 23.7 against 19 eV (+25%, IEEE Trans. Nucl. Sci. (2002)). The median error is 19%, against a pass mark of 25%. Of the 13 pairs whose measured values differ by a factor of 1.5 or more, 11 are in the right order, against a mark of 80%, and the error in their log ratios is 32% of those ratios' size, against a mark of 50%. Our rule for an empty site was changed after InP's first results had been seen. That is 7 of the 14 atoms that were planned, and the rest were left out for their cost and their little use in chips. Indium in InP wasn't among them, as its two measurements disagree (3 to 4 eV, and 6.7), but our 10.4 eV is at least 55% over both, and with 6.7 the pairs' order would just miss its mark. Our damage may be among any element and has to last only a picosecond or less, whereas a measurement is put down to one element, and sees only defects that last far longer."}], "members": [{"member": "C in C", "r²SCAN": 59.0}, {"member": "Ge in Ge", "r²SCAN": 49.1}, {"member": "Si in Si", "r²SCAN": 26.0}]}, {"quantity": "the energy stored in the relaxed damage that the weakest damaging kick leaves, in eV", "methods_and_checks": ["Single points in VASP, without spin, on the damage that r²SCAN's molecular dynamics left, relaxed in r²SCAN. The members' damage may be of different kinds. These energies haven't been checked against measurements."], "members": [{"member": "C in C", "r²SCAN": 7.43, "PBEsol": 7.02, "RPBE": 7.15, "HSE06": 7.44}, {"member": "Ge in Ge", "r²SCAN": 6.24, "PBEsol": 4.68, "RPBE": 4.7, "HSE06": 6.45}], "agreement": {"margin": 0.2, "all methods": {"on_each_member's_sign": {"agree": 2, "disagree": 0}, "on_each_pair's_order": {"agree": 1, "disagree": 0}}, "PBEsol against r²SCAN": {"on_each_member's_sign": {"agree": 2, "disagree": 0}, "on_each_pair's_order": {"agree": 1, "disagree": 0}, "mean_difference": -0.985, "mean_absolute_difference_as_percent_of_the_mean_size": 14.4, "mean_absolute_difference_in_changes_between_members_as_percent_of_their_mean_size": 96.6}, "RPBE against r²SCAN": {"on_each_member's_sign": {"agree": 2, "disagree": 0}, "on_each_pair's_order": {"agree": 1, "disagree": 0}, "mean_difference": -0.91, "mean_absolute_difference_as_percent_of_the_mean_size": 13.3, "mean_absolute_difference_in_changes_between_members_as_percent_of_their_mean_size": 105.9}, "HSE06 against r²SCAN": {"on_each_member's_sign": {"agree": 2, "disagree": 0}, "on_each_pair's_order": {"agree": 1, "disagree": 0}, "mean_difference": 0.11, "mean_absolute_difference_as_percent_of_the_mean_size": 1.6, "mean_absolute_difference_in_changes_between_members_as_percent_of_their_mean_size": 16.8}}}]}